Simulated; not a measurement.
{"reaction": "GeMe2F2 → GeMe2F + F", "what": "Loss of F from difluorodimethylgermane as a radical, in the gas", "ligands": {"Me": "methyl"}, "about": "Each species is calculated as one uncharged molecule in vacuum, in its lowest form found, whatever its form in a real solid, liquid or vapour. Molecules are chosen to fill series, and some have never been made.", "series": ["Loss of F from MMe2F2 as a radical, in the gas", "Loss of X from GeMe2X2 as a radical, in the gas", "Loss of F from GeF2Z2 as a radical, in the gas", "Loss of F from GeFₙMe₄₋ₙ as a radical, in the gas"], "method": {"program": "The DFT code, in Gaussian basis sets, with all electrons and scalar relativity (X2C).", "structures": "Shapes, conformers and spins were searched with the learned potential OrbMol-v2. The lowest few of each spin were then relaxed in PBE0-D3(BJ), which also gave the harmonic vibrations. That used x2c-TZVPPall on C and H, and the energies' basis on other atoms.", "energies": "Single points on those structures, each with a search for lower electronic states, in x2c-TZVPPall (quadruple zeta from K on) with added diffuse functions, and with no counterpoise correction. Open shells are unrestricted, and so is a singlet where that lowers it. Each species has the spin that is lowest in ωB97M-V, which is the main method. ωB97M(2) is a double hybrid.", "CCSD(T)": "On restricted Hartree–Fock orbitals, in x2c-TZVPPall, plus MP2's change on going to x2c-QZVPPall with added diffuse functions. Hf to Hg instead have cc-pwCVTZ-PP and cc-pwCVQZ-PP, with core potentials. The valence is correlated, with any shells just under it, and the rest is frozen. It isn't extrapolated to a complete basis.", "thermal_terms": "An ideal gas at 1 bar, of rigid rotors with PBE0-D3(BJ)'s unscaled harmonic vibrations. The entropy of modes under about 100 cm⁻¹ is damped by Grimme's formula. Only one conformer counts, so entropies and free energies of floppy molecules are rough. All the methods share these terms, and the spin–orbit shift.", "charges_and_bond_orders": "Intrinsic charges and spin populations come from the DFT code's own form of intrinsic atomic orbitals, and bond orders are Wiberg–Mayer indices in similar orbitals.", "spin_orbit_coupling": "Only degenerate radicals' first-order lowering is counted, from their PBE0 orbitals, or for a free atom from the DFT code's built-in PBE atom."}, "check_against_measurements": "On 36 measured main-group bond enthalpies (nearly all to H, halogens or alkyls, and none of them to Ga or In), ωB97M-V is off by a mean of 10 kJ/mol (3.1%), and passes the marks that were set beforehand. Its changes between like molecules are 18% off, and 40 of the 40 clear ones have the right sign. The other methods' mean errors are PBE0-D3(BJ) 4.7% on 39, r²SCAN-D4 5.4% on 39, ωB97M(2) 3.3%, CCSD(T) 3.3% on 38. Cases that the two ωB97M functionals were probably fitted to don't count for those.", "check_of_the_search": "Of 139 random reactions that were searched again, with 2.5 times the effort and other random starts, 0 of 263 species and 2 of 32 saddles came out over 4 kJ/mol lower. The largest fall in a barrier was 41 kJ/mol (13%). The reaction enthalpies moved by a mean of 0.1 kJ/mol (0.04%). That leaves out 1 whose repeat hadn't ended.", "products_less_reactants": {"enthalpy_at_298_K_kJ_per_mol": {"ωB97M-V": 554.5, "PBE0-D3(BJ)": 541.8, "r²SCAN-D4": 550.1, "ωB97M(2)": 559.8, "CCSD(T)": 561.2}, "agreement": "The 5 values agree on its sign. They span 19 kJ/mol, or 4% of ωB97M-V's.", "its_parts_kJ_per_mol": {"ωB97M-V electronic energy": 562.0, "spin–orbit shift": -1.7, "PBE0-D3(BJ) zero-point energy": -9.6, "heating to 298 K": 3.8}, "PBE0-D3(BJ)_entropy_at_298_K_J_per_mol_K": 148, "ωB97M-V_Gibbs_energy_at_1_bar_kJ_per_mol": {"298 K": 510, "500 K": 480, "700 K": 450}, "D3(BJ)_dispersion's_part_of_PBE0's_value_kJ_per_mol": 1.6}, "the_broken_bond_in_PBE0-D3(BJ)": {"ligand": "F", "distances_Å": {"Ge–F": 1.733}, "bond_order": 0.66, "relaxed_force_constant_N_per_m": 424, "ligand's_intrinsic_charge_e": -0.56, "ligand's_Bader_charge_e": -0.74, "electronic_energy_to_part_the_unrelaxed_fragments_kJ_per_mol": 558, "their_relaxation_afterwards_kJ_per_mol": {"the rest": -10, "the ligand": 0}}, "ceilings_on_the_rate": {"method": "A rough ceiling, as no path was searched: the equilibrium constant, times the rate at which the two products would rejoin if every collision of hard spheres 5 Å across did so, and at most kT/h. A barrier to rejoining, a change of spin or the need to line up makes the real rate lower, perhaps by powers of ten. It's the forward rate alone, in the high-pressure limit, so a small molecule at a reactor's pressure can be far slower, and a surface far faster. The rates aren't checked against measurements, and an error of 10 kJ/mol changes one 8-fold at 300 °C. The methods share their entropies, whose error can be tenfold too, and isn't in the spread.", "200 °C": {"log10_of_the_rate_per_s": {"ωB97M-V": -43.5, "PBE0-D3(BJ)": -42.1, "r²SCAN-D4": -43.0, "ωB97M(2)": -44.0, "CCSD(T)": -44.2}, "spread_across_methods_in_powers_of_ten": 2.1, "in_ωB97M-V": {"set_by": "the products' parting", "ΔH_kJ_per_mol": 555, "log10_of_the_prefactor_of_exp(−ΔH/RT)_per_s": 17.8}}, "300 °C": {"log10_of_the_rate_per_s": {"ωB97M-V": -32.8, "PBE0-D3(BJ)": -31.6, "r²SCAN-D4": -32.4, "ωB97M(2)": -33.3, "CCSD(T)": -33.4}, "spread_across_methods_in_powers_of_ten": 1.8, "in_ωB97M-V": {"set_by": "the products' parting", "ΔH_kJ_per_mol": 555, "log10_of_the_prefactor_of_exp(−ΔH/RT)_per_s": 17.8}}, "400 °C": {"log10_of_the_rate_per_s": {"ωB97M-V": -25.3, "PBE0-D3(BJ)": -24.3, "r²SCAN-D4": -25.0, "ωB97M(2)": -25.7, "CCSD(T)": -25.8}, "spread_across_methods_in_powers_of_ten": 1.5, "in_ωB97M-V": {"set_by": "the products' parting", "ΔH_kJ_per_mol": 556, "log10_of_the_prefactor_of_exp(−ΔH/RT)_per_s": 17.8}}}, "species": [{"species": "GeMe2F2", "name": "difluorodimethylgermane", "formula": "C2H6F2Ge", "spin": "singlet", "starts_relaxed": {"by the learned potential": 16, "by DFT, until clearly higher": 1}, "in_PBE0-D3(BJ)": {"bonds_to_the_centre": [{"ligand": "Me", "count": 2, "distances_Å": {"Ge–C": 1.919}, "bond_order": 0.9, "relaxed_force_constant_N_per_m": 283, "ligand's_intrinsic_charge_e": -0.22}, {"ligand": "F", "count": 2, "distances_Å": {"Ge–F": 1.733}, "bond_order": 0.66, "relaxed_force_constant_N_per_m": 424, "ligand's_intrinsic_charge_e": -0.56}], "angles_degrees": {"C–Ge–C": [122], "C–Ge–F": [108], "F–Ge–F": [103]}, "centre's_charge_e": {"intrinsic": 1.56, "Bader": 2.11}, "dipole_moment_D": 3.56, "highest_filled_level_eV": -9.0, "orbital_gap_eV": 8.52, "zero_point_energy_kJ_per_mol": 204.9, "entropy_at_298_K_J_per_mol_K": 358, "strongest_harmonic_infrared_bands_[cm⁻¹,km/mol]": [[242, 52], [694, 187], [771, 44], [837, 46], [852, 38]], "atoms_Å": "Ge 0.000 0.000 0.000; C 0.988 -0.120 -1.641; H 0.339 -0.470 -2.442; H 1.394 0.856 -1.905; H 1.806 -0.825 -1.506; C -1.529 1.146 0.179; H -1.242 2.182 0.002; H -1.922 1.049 1.190; H -2.299 0.856 -0.536; F 1.120 0.424 1.253; F -0.496 -1.604 0.431"}}, {"species": "GeMe2F", "name": "fluorodimethylgermanium", "formula": "C2H6FGe", "spin": "doublet", "⟨S²⟩_in_ωB97M-V": 0.752, "starts_relaxed": {"by the learned potential": 16, "by DFT, until clearly higher": 1}, "in_PBE0-D3(BJ)": {"bonds_to_the_centre": [{"ligand": "Me", "count": 2, "distances_Å": {"Ge–C": 1.955}, "bond_order": 0.93, "relaxed_force_constant_N_per_m": 235, "ligand's_intrinsic_charge_e": -0.22}, {"ligand": "F", "count": 1, "distances_Å": {"Ge–F": 1.758}, "bond_order": 0.68, "relaxed_force_constant_N_per_m": 377, "ligand's_intrinsic_charge_e": -0.56}], "angles_degrees": {"C–Ge–C": [114], "C–Ge–F": [104]}, "centre's_charge_e": {"intrinsic": 1.0, "Bader": 1.39}, "centre's_intrinsic_spin_population": 0.76, "dipole_moment_D": 2.64, "highest_filled_level_eV": -5.99, "orbital_gap_eV": 3.37, "zero_point_energy_kJ_per_mol": 195.3, "entropy_at_298_K_J_per_mol_K": 347, "strongest_harmonic_infrared_bands_[cm⁻¹,km/mol]": [[596, 33], [652, 97], [756, 19], [794, 28], [842, 34]], "atoms_Å": "Ge 0.000 0.000 0.000; C 0.827 -0.133 -1.767; H 0.843 0.866 -2.210; H 1.846 -0.504 -1.678; H 0.249 -0.805 -2.401; C -1.776 0.818 -0.024; H -1.693 1.794 -0.507; H -2.142 0.947 0.992; H -2.469 0.190 -0.584; F 0.997 1.167 0.856"}}, {"species": "F", "name": "fluorine atom", "formula": "F", "smiles": "[F]", "spin": "doublet", "⟨S²⟩_in_ωB97M-V": 0.752}], "run_times": ["search over shapes, conformers and spins, with the learned potential OrbMol-v2, 2 runs (10 to 11 atoms): 31 to 36 s each on 4 vCPUs (AMD EPYC).", "PBE0-D3(BJ) relaxations and vibrations, in the DFT code, 3 runs (1 to 11 atoms): 4 to 151 s each on 4 vCPUs (AMD EPYC).", "single points in four functionals, with PBE0's charges and bond orders, in the DFT code, 3 runs (1 to 11 atoms): 3 to 110 s each on 4 vCPUs (AMD EPYC).", "CCSD(T) in a triple-zeta basis, and MP2 in a quadruple-zeta one, in the DFT code (11 atoms): 38 s on 16 vCPUs (AMD EPYC).", "CCSD(T) in a triple-zeta basis, and MP2 in a quadruple-zeta one, in the DFT code (10 atoms): 170 s on 8 vCPUs (AMD EPYC).", "CCSD(T) in a triple-zeta basis, and MP2 in a quadruple-zeta one, in the DFT code (1 atoms): 4 s on 4 vCPUs (AMD EPYC).", "PBE0-D3(BJ) single points of the two unrelaxed fragments, in the DFT code (10 atoms): 7 s on 4 vCPUs (AMD EPYC)."]}